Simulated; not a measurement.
{"formula": "LaB6", "space_group": "Pm-3m", "property": "the elastic constants, and the bulk, shear and Young's moduli, in a hybrid", "method": {"name": "small strains in a hybrid, starting from the crystal as relaxed in PBE0", "program": "dft", "run_in": "PBE0", "as_run": ["The DFT code strained the relaxed crystal in PBE0. Its stresses are corrected for a coarse k-mesh by runs of r²SCAN. r²SCAN has next to no gap there, so that correction is rough. With unscreened exchange a metal's shear constants may be further off."], "in_general": "The crystal is strained slightly along each independent direction, in the hybrid that relaxed it and its own magnetic order. Each cell's atoms are relaxed on a coarse k-mesh, and r²SCAN's change of stress on a fine one corrects for that, except in a magnetic or correlated insulator, or where a strain nearly closes r²SCAN's gap. The moduli are Hill's means at 0 K. The DFT code relaxes the crystal and each strained cell's atoms, and gives the stresses. Our own scripts combine them and fit the constants."}, "caution": "Some of these results are doubtful; see the notes after them.", "structure": {"cell": {"a": 4.139}, "sites": [["La", "1a", 0, 0, 0], ["B", "6f", 0.2005, 0.5, 0.5]], "relaxed_in": "PBE0", "starting_structure": "a measured one from the Crystallography Open Database"}, "values": {"bulk_modulus_in_GPa": 184, "shear_modulus_in_GPa": 132, "Young's_modulus_in_GPa": 320}, "notes_on_the_results": {"notes": ["The DFT code strained the relaxed crystal in PBE0. Its stresses are corrected for a coarse k-mesh by runs of r²SCAN. r²SCAN has next to no gap there, so that correction is rough. With unscreened exchange a metal's shear constants may be further off.", "Elastic constants in GPa (atoms relaxed under strains of about 2%): C₁₁ = 496, C₁₂ = 27.2, C₄₄ = 88.2.", "A polycrystal, by Hill's mean: bulk modulus 184 GPa, shear modulus 132 GPa, Young's modulus 320 GPa, Poisson's ratio 0.21.", "With 500 k-points on the coarse mesh in place of 256, the bulk and shear moduli are 184 and 134 GPa, and single strains' stiffnesses move by up to 3%.", "Held at the hybrid's lattice and not its own, and with its atoms relaxed, r²SCAN gives a bulk modulus of 187 GPa and a shear modulus of 143 GPa."], "on_the_method": {"caveats": ["With 500 k-points on the coarse mesh in place of 256, the bulk and shear moduli are 184 and 134 GPa, and single strains' stiffnesses move by up to 3%."]}}, "run_times": {"this_calculation": ["r²SCAN relaxation in a fixed cell for the elastic constants, 3 runs (7 atoms, 16×16×16 k-mesh): from 4 s (3 steps) to 16 s (5 steps) on 16 vCPUs (AMD EPYC), summing to 34 s.", "PBE0 relaxation in a fixed cell for the elastic constants, 2 runs (7 atoms, 256 k-points): 34 s (3 steps) and 2.1 min (6 steps) on 16 vCPUs (AMD EPYC).", "r²SCAN single point for the elastic constants, 4 runs (7 atoms): from 3 s (500 k-points) to 5 s (256 k-points) on 4 vCPUs, summing to 16 s.", "r²SCAN single point for the elastic constants, 2 runs (7 atoms, 16×16×16 k-mesh): 6 s each on 16 vCPUs (AMD EPYC).", "PBE0 single point for the elastic constants, 2 runs (7 atoms, 500 k-points): 53 to 92 s each on 16 vCPUs (AMD EPYC).", "Together these used 95 vCPU-minutes."]}}